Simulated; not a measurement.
{"formula": "Fe5Sn(PO4)6", "space_group": "R3", "property": "effective masses", "method": {"name": "r²SCAN+U without spin–orbit coupling or phonons, as the bare bands' conductivity masses, averaged over each edge's carriers at 300 K", "program": "The DFT code and BoltzTraP2 26.3.1"}, "notes": ["A carrier's mass is the harmonic mean over directions.", "The distance to the next band is the least at one k-point, among the states within 0.1 eV of the edge.", "The masses are averaged over magnetic domains.", "A density-of-states mass is that of one band with both spins which would hold as many carriers.", "Spin–orbit coupling on its heavy atoms can change the masses markedly.", "The moments are held in their order, which a real crystal may have lost at 300 K. Another order, even of nearly the same energy, can halve or double a heavy mass.", "Values are capped at 50 mₑ. A heavier mass is only rough, and the interpolation's noise can make it far too light.", "These masses can depend strongly on the U, and with the same U two codes differed by a quarter in one of our tests. Real carriers in such a crystal may hop as small polarons, which are left out.", "Coordinates of k are in the reciprocal axes of the conventional cell.", "The remaining notes are on the crystal's structure and ground state.", "In our tests on oxides, the gap in r²SCAN with a U missed measured ones by 0.5 eV on average, and was about as often too wide as too narrow.", "r²SCAN+U can choose the wrong magnetic order, or give one to a crystal that really has none."], "caution": "Some of these results are doubtful; see the notes after them.", "values": {"electron_mass_mₑ": "over 50", "electron_masses_by_direction_mₑ": {"in the ab plane": "over 50", "along c": "over 50"}, "electron_density_of_states_mass_mₑ": 22, "effective_density_of_conduction_states_at_300_K_per_cm3": 2.6e+21, "conduction_bottom_at": "Γ", "distance_to_the_next_conduction_band_of_its_spin_eV": 0.0, "distance_to_the_conduction_bottom_of_the_other_spin_eV": 1.03, "hole_mass_mₑ": "over 50", "hole_masses_by_direction_mₑ": {"in the ab plane": "over 50", "along c": "over 50"}, "hole_density_of_states_mass_mₑ": 16, "effective_density_of_valence_states_at_300_K_per_cm3": 1.5e+21, "valence_top_at": "zone-boundary point k = (0.5, 0, 0.5)", "distance_to_the_next_valence_band_of_its_spin_eV": 1.06, "distance_to_the_valence_top_of_the_other_spin_eV": 1.07}, "structure": {"cell": {"a": 8.611, "c": 20.497}, "sites": [["Fe", "3a", 0, 0, 0], ["Fe", "3a", 0, 0, 0.1395], ["Fe", "3a", 0, 0, 0.3479], ["Fe", "3a", 0, 0, 0.4948], ["Fe", "3a", 0, 0, 0.6421], ["Sn", "3a", 0, 0, 0.8535], ["P", "9b", 0.0055, 0.7081, 0.2438], ["P", "9b", 0.0365, 0.366, 0.4128], ["O", "9b", 0.0026, 0.2053, 0.809], ["O", "9b", 0.0104, 0.8273, 0.9212], ["O", "9b", 0.0157, 0.1768, 0.4225], ["O", "9b", 0.0152, 0.8106, 0.3051], ["O", "9b", 0.1391, 0.6746, 0.8494], ["O", "9b", 0.1453, 0.4647, 0.3534], ["O", "9b", 0.1608, 0.4843, 0.7377], ["O", "9b", 0.172, 0.6836, 0.2342]], "relaxed_in": "r²SCAN+U (U = 2.5 eV on Fe)", "starting_structure": "a calculated one from the Materials Project"}, "ground_state": {"method": "r²SCAN+U", "program": "dft", "energy_above_hull_meV_per_atom": 30, "magnetic_order": "ferrimagnetic"}, "notes_on_the_results": {"notes": ["The conduction band comes within 0.02 eV of its bottom at the zone-boundary point k = (0.5, 0, 0.5) too.", "Electrons, whose edge lies at Γ: 390 mₑ in the ab plane and 120 along c, with a harmonic mean of 230. Their band comes within 0.02 eV of that edge at the zone-boundary point k = (0.5, 0, 0.5), where the gap counts as direct. Their density-of-states mass, that of one band with both spins which would hold as many carriers as all their valleys do, is 21.8 mₑ. At the edge's own wavevector, the next band of its spin lies 0.01 eV higher. Among the states within 0.1 eV of the edge, that vertical distance falls to zero. The other spin's edge lies about 1.03 eV higher.", "Holes, whose edge lies at the zone-boundary point k = (0.5, 0, 0.5): 440 mₑ in the ab plane and 240 along c, with a harmonic mean of 340. Their density-of-states mass, that of one band with both spins which would hold as many carriers as all their valleys do, is 15.6 mₑ. At the edge's own wavevector, the next band of its spin lies 1.22 eV lower. Among the states within 0.1 eV of the edge, that vertical distance falls to about 1.06 eV. The other spin's edge lies about 1.07 eV lower.", "HSE06 puts the valence top at Γ, so the holes' masses may differ from these."], "on_the_method": {"known_error": "We have no test on magnets or on bands as narrow as its electrons' and holes', whose masses depend strongly on the functional and the U, and whose real carriers often hop as small polarons."}}, "run_times": {"this_property": ["r²SCAN+U single point with band energies, 4 runs (36 atoms, 108 k-points, spin-polarised): from 2.5 min (bands at 63 k-points) to 6.5 min (bands at 320 k-points) on 16 vCPUs, summing to 17 min.", "BoltzTraP2, band interpolation and Boltzmann transport (36 atoms, 4 bands, 63 irreducible k-points): 3 s on 4 vCPUs (AMD EPYC).", "Together these used 4.7 vCPU-hours."]}}